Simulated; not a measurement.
{"formula": "CuMnSnSe4", "space_group": "Imma", "property": "magnetocrystalline anisotropy and orbital moments", "method": {"name": "r²SCAN with spin–orbit coupling, in the projected form, by second variation, summed by tetrahedra, without the spins' canting", "program": "dft", "known_error": "On 20 ferromagnetic metals in our tests, given their measured structures and orders, it had the measured easy direction for 16 and the anisotropy constant within a factor of two for 10, but another order can reverse its sign. r²SCAN has no unique form for spins that can tilt. On 60 random magnets with small cells, in the DFT code but with smearing, older PAW data and coarser k-meshes, the spin–orbit part in its multicollinear form, which we trust less, differed from the projected form's by a median of 21%, and had the other sign for 6."}, "notes": ["The anisotropy field is 2K/M, the magnetic hardness is √(K/μ₀M²), and the bound on the energy product is for a coercivity as large as that field.", "The anisotropy is for 0 K, and includes the dipolar energy. We haven't tested the orbital moments against measurements.", "An element's sites are numbered as they come in the structure.", "The remaining notes are on the crystal's structure and ground state.", "Without a U, r²SCAN can turn an insulating sulfide or selenide with moments into a metal, as r²SCAN did GaV₄S₈ in our tests, though most such metals had no gap in HSE06 either.", "r²SCAN can give a metal moments that are too large, or that the real one lacks, and can choose the wrong order."], "values": {"anisotropy_constant_MJ_per_m3": 0.59, "anisotropy_energy_meV_per_magnetic_atom": 0.58, "easy_axis": "c", "hard_axis": "b", "direction_is_clear_of_the_k_point_error": true, "anisotropy_field_T": 5.0, "magnetic_hardness_parameter": 2.94, "bound_on_the_energy_product_kJ_per_m3": 17, "spin_magnetisation_T": 0.29, "orbital_moments_μB": {"spins along c": {"Cu": 0.007, "Mn": 0.022, "Se1": 0.014, "Se2": 0.0}, "spins along a": {"Cu": 0.005, "Mn": 0.015, "Se1": 0.006, "Se2": 0.007}}}, "structure": {"cell": {"a": 7.594, "b": 7.736, "c": 10.722}, "sites": [["Cu", "4e", 0, 0.25, 0.6361], ["Mn", "4c", 0.25, 0.25, 0.25], ["Sn", "4a", 0, 0, 0], ["Se", "8h", 0, 0.0165, 0.2508], ["Se", "8i", 0.2482, 0.25, 0.4929]], "relaxed_in": "r²SCAN", "starting_structure": "a calculated one from the Alexandria database"}, "ground_state": {"method": "r²SCAN", "program": "dft", "energy_above_hull_meV_per_atom": 9, "magnetic_order": "ferromagnetic"}, "notes_on_the_results": {"notes": ["Spin–orbit coupling is added to the collinear state by second variation. In r²SCAN the spin moments within atomic spheres are Cu −0.09, Mn 4.00, Se1 −0.07 μB.", "The easiest direction is c. Spins along a cost 0.58 meV per magnetic atom more, and along b, the hardest, 1.22. The barrier between the first two is K = 0.59 MJ/m³, to within about 0.04 from the k-points and how they are summed.", "In meV per magnetic atom, the energy along a less that along c is made of +0.64 from spin–orbit coupling in second variation with smearing, −0.02 from removing the smearing and −0.04 from the dipolar fields between the atoms (without a sample's shape). Half the change in each element's spin–orbit energy is Cu −0.01, Mn +0.11, Sn +0.06, Se +0.49. That splits what two elements cause together equally between them, and would add up to the first part if second order were exact.", "Orbital moments are means over a site's atoms, projected on orthogonalised (Löwdin) atomic orbitals, in second variation, and positive where parallel to the atom's spin.", "The dipolar part is summed over the spin density of the run without spin–orbit coupling. It leaves out each atom's field on itself, taking an atom to be all the points that lie nearest to it.", "In its projected form, r²SCAN sees the spin density only along the direction that is being tested, so a tilt of the spins away from that direction has no exchange field. Symmetry lets the spins cant when they lie along some of these directions. The projected form leaves out the energy of that canting, which can exceed the whole anisotropy, and reverse its sign.", "The finest k-mesh has 1,000 points. The directions' energies are summed on it by tetrahedra, which have no smearing but converge more slowly with the k-mesh. The density, the spin and orbital moments and the elements' shares have a Gaussian smearing of 0.1 eV. The PAW data and the cutoff, of 528 eV, are the defaults of the DFT code."]}, "run_times": {"this_property": ["r²SCAN single point (14 atoms, 5×5×5 k-mesh, spin-polarised): 42 s on 8 vCPUs (Intel Xeon).", "NumPy and SciPy, dipolar sum over the spin density: 12 s on 8 vCPUs (Intel Xeon).", "r²SCAN single point with force-theorem magnetic anisotropy, continued from the converged state (14 atoms, 5×5×5 k-mesh, 10×10×10 k-mesh for the non-self-consistent bands, spin-polarised): 6.1 min on 8 vCPUs (Intel Xeon).", "Together these used 56 vCPU-minutes."]}}